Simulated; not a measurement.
{"series": "Core levels after a step on bare Mo(110): a precursor of Si dissociates at its bond to H", "what_changes": "the rest of the precursor", "about": "These values are gathered from the members' own records, and the series may have further members that aren't given here. A pair of members is compared in the methods that have both. The methods disagree on it if two put it in opposite orders, each by more than any stated margin, and it's otherwise too close to tell if one is within that margin. Signs are counted likewise. A percentage is null where the mean size is within the margin. Agreement between methods doesn't show that they're right.", "quantities": [{"quantity": "Si 2p3/2 binding energy from the Fermi level, in eV", "methods_and_checks": ["Plane-wave PAW DFT in VASP 6.6.1, as the difference of total energies with and without a core hole, corrected on a surface for the hole's periodic images. Each functional takes the same structure, which r²SCAN+rVV10 in our DFT code relaxed, mostly from a learned potential's proposal. Each element's binding energies are tied to one measured line, so the functionals' agreement on their size shows little, and it's their changes between members that test them. The runs have a frozen core, and on our test molecules r²SCAN's 2p shifts of Al, Si, P and S were on average 6 to 7% larger than all-electron PySCF's, by up to 0.6 eV, and some metals' were off by as large a share or more. A small shift whose initial- and final-state parts nearly cancel can be off by a larger one. A member with unlike atoms of an element gives the sort that its note names. Unless the quantity names an element, that atom can be of another element from one member to the next, as the one that binds comes first. Outside metals each face has its own zero, its vacuum level, so a change of binding energy between faces includes that of their potentials, and spectra wouldn't show it as it stands. Members can differ in their site and coverage, and their own records have the known errors."], "members": [{"member": "SiHMe₃", "note": "2p3/2 of Si in C3H9Si, bonded to 3 C, and to 3 Mo of the surface; its sort is unchecked against measurements", "r²SCAN": 99.79, "RPBE": 99.84, "PBEsol": 99.87}, {"member": "SiH₄", "note": "2p3/2 of Si in SiH3, bonded to 3 H, and to 3 Mo of the surface; its sort is unchecked against measurements", "r²SCAN": 99.69, "RPBE": 99.74, "PBEsol": 99.78}], "agreement": {"margin": 0.1, "all methods": {"on_each_member's_sign": {"agree": 2, "disagree": 0}, "on_each_pair's_order": {"agree": 0, "disagree": 0, "too_close_to_tell": 1}}, "RPBE against r²SCAN": {"on_each_member's_sign": {"agree": 2, "disagree": 0}, "on_each_pair's_order": {"agree": 0, "disagree": 0, "too_close_to_tell": 1}, "mean_difference": 0.05, "mean_absolute_difference_as_percent_of_the_mean_size": 0.1, "mean_absolute_difference_in_changes_between_members_as_percent_of_their_mean_size": 0.0}, "PBEsol against r²SCAN": {"on_each_member's_sign": {"agree": 2, "disagree": 0}, "on_each_pair's_order": {"agree": 0, "disagree": 0, "too_close_to_tell": 1}, "mean_difference": 0.085, "mean_absolute_difference_as_percent_of_the_mean_size": 0.1, "mean_absolute_difference_in_changes_between_members_as_percent_of_their_mean_size": 10.0}}}, {"quantity": "shift from the substrate's own line, of a surface atom that the species has changed, in eV", "methods_and_checks": ["Plane-wave PAW DFT in VASP 6.6.1, as the difference of total energies with and without a core hole, corrected on a surface for the hole's periodic images. Each functional takes the same structure, which r²SCAN+rVV10 in our DFT code relaxed, mostly from a learned potential's proposal. Each element's binding energies are tied to one measured line, so the functionals' agreement on their size shows little, and it's their changes between members that test them. The runs have a frozen core, and on our test molecules r²SCAN's 2p shifts of Al, Si, P and S were on average 6 to 7% larger than all-electron PySCF's, by up to 0.6 eV, and some metals' were off by as large a share or more. A small shift whose initial- and final-state parts nearly cancel can be off by a larger one. A member with unlike atoms of an element gives the sort that its note names. Unless the quantity names an element, that atom can be of another element from one member to the next, as the one that binds comes first. Outside metals each face has its own zero, its vacuum level, so a change of binding energy between faces includes that of their potentials, and spectra wouldn't show it as it stands. Members can differ in their site and coverage, and their own records have the known errors."], "members": [{"member": "SiHMe₃", "note": "3d5/2 of surface Mo bonded to H and 10 Mo, and to C and Si of the species; its sort is unchecked against measurements", "r²SCAN": -0.07, "RPBE": -0.09, "PBEsol": -0.08}, {"member": "SiH₄", "note": "3d5/2 of surface Mo bonded to H and 10 Mo, and to Si of the species; its sort is unchecked against measurements", "r²SCAN": -0.24, "RPBE": -0.24, "PBEsol": -0.26}], "agreement": {"margin": 0.1, "all methods": {"on_each_member's_sign": {"agree": 1, "disagree": 0, "too_close_to_tell": 1}, "on_each_pair's_order": {"agree": 1, "disagree": 0}}, "RPBE against r²SCAN": {"on_each_member's_sign": {"agree": 1, "disagree": 0, "too_close_to_tell": 1}, "on_each_pair's_order": {"agree": 1, "disagree": 0}, "mean_difference": -0.01, "mean_absolute_difference_as_percent_of_the_mean_size": 6.5, "mean_absolute_difference_in_changes_between_members_as_percent_of_their_mean_size": 11.8}, "PBEsol against r²SCAN": {"on_each_member's_sign": {"agree": 1, "disagree": 0, "too_close_to_tell": 1}, "on_each_pair's_order": {"agree": 1, "disagree": 0}, "mean_difference": -0.015, "mean_absolute_difference_as_percent_of_the_mean_size": 9.7, "mean_absolute_difference_in_changes_between_members_as_percent_of_their_mean_size": 5.9}}}]}